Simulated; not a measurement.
{"material": "amorphous Al₆₇Si₂₄Zr₉ oxynitride with 35% N", "family": "silicate glasses and oxynitrides", "design": {"base": "Al", "second": "Zr", "second_percent": 9, "third": "Si", "third_percent": 24, "fourth": null, "fourth_percent": 0, "nitrogen": 35}, "nominal_atomic_percent": {"Al": 27.72, "N": 20.52, "O": 38.11, "Si": 9.93, "Zr": 3.72}, "method": "One cell of this glass, which learned potentials quenched from the melt and DFT then relaxed. One cell's values scatter about the glass's. Springs kept the hot anions from pairing. So fast a quench leaves more disorder than a real glass has, and the composition may really crystallise or unmix. VASP then calculated the cells in r²SCAN+rVV10 at one k-point, without spin. A cell counts as relaxed if no force is over 0.15 eV/Å. A learned potential proposes how the ions follow a strain or a field, and directions in which it slides are pinned. That can leave one cell's modulus a fifth too high. The moduli are Voigt's averages, an upper bound. Neighbours are counted within 1.32 times the cation's usual distance to its three nearest anions, and their means are over the cations. The mean bond length averages each kind of bond's median. The formation energy is from the elements' crystals and molecules, whose runs had their own cutoff and k-meshes, with no correction. The electrons' responses are plain r²SCAN's. The spectrum is of independent electrons on a finer mesh, with the empty bands raised by HSE06's shift. Tauc's line is fitted where α is 30,000 to 200,000 per cm, and no gap is given where it ends well below the cells' lowest transitions. The index is at 633 nm, from ε∞ in a finite field, with that spectrum's dispersion.", "check_against_measurements": {"summary": "Against measurements on dense films and bulk glasses of oxides and oxynitrides, this method's mean error, and its root-mean-square error in a change, were: density 1% low and 5% (45 cases); Young's modulus 18% low and 21% (29 cases); index 1% high and 3% (34 cases); dielectric constant κ 3% low and 37% (76 cases); Tauc gap 13% low and 23% (31 cases, and 1 with no value). Over amorphous materials of all sorts, they were 1% high and 2% for 50 bond lengths, and 1% high and 13% for 53 coordination numbers. No formation energy or thermal conductivity was compared.", "properties": {"density": {"bar": "met", "least_change_taken_as_resolved": "12%"}, "Young's modulus": {"bar": "missed, with an error in a change of 21% (23% among films), against a bar of 11% and 64% for predicting no change", "least_change_taken_as_resolved": "26%"}, "refractive index": {"bar": "missed, with an error in a change of 4.1% among films, against a bar of 3.5% and 19% for predicting no change", "least_change_taken_as_resolved": "7%"}, "dielectric constant κ": {"bar": "missed, with an error in a change of 37% (45% among films), against a bar of 15% and 90% for predicting no change", "least_change_taken_as_resolved": "45%"}, "Tauc gap": {"bar": "missed, with an error in a change of 23%, against a bar of 9% and 39% for predicting no change", "least_change_taken_as_resolved": "26%"}, "mean bond length": {"bar": "missed, with an error in a change of 2.7% among films, against a bar of 2% and 22% for predicting no change", "least_change_taken_as_resolved": "4%"}, "mean coordination number": {"bar": "missed, with an error in a change of 13% (15% among films), against a bar of 10% and 69% for predicting no change", "least_change_taken_as_resolved": "17%"}}}, "atoms_in_the_cell": {"Al": 28, "N": 20, "O": 38, "Si": 10, "Zr": 3}, "density_g_per_cm3": 3.359, "youngs_modulus_gpa": 188.415, "mean_coordination": 4.537, "mean_bond_length_angstrom": 1.855, "formation_energy_ev_per_atom": -2.487, "bulk_modulus_gpa": 138.885, "shear_modulus_gpa": 73.952, "failures": [], "structure_from_the_learned_potential": {"cubic_cell_side_angstrom": 10.283, "positions_angstrom": {"Al": [[8.887, 4.758, 8.155], [0.082, 5.705, 6.019], [2.135, 1.714, 6.204], [0.828, 3.264, 4.125], [0.387, 2.979, 9.419], [9.917, 7.971, 8.784], [6.633, 1.97, 4.293], [4.791, 8.208, 8.396], [7.276, 10.099, 7.477], [6.969, 0.448, 1.368], [8.749, 7.602, 1.371], [3.652, 4.01, 8.015], [9.266, 2.362, 6.447], [2.085, 0.053, 9.132], [1.25, 7.812, 0.838], [5.242, 0.98, 9.002], [7.542, 7.02, 6.639], [5.81, 7.741, 1.538], [3.75, 6.229, 0.32], [2.941, 4.463, 5.082], [6.868, 9.026, 4.38], [3.834, 9.841, 1.415], [2.372, 6.984, 7.111], [0.204, 5.436, 2.933], [7.843, 6.24, 4.063], [6.5, 3.531, 2.309], [5.122, 5.699, 6.259], [2.032, 9.352, 6.268]], "N": [[7.583, 1.971, 2.592], [0.648, 6.553, 7.68], [9.972, 3.682, 2.819], [7.525, 2.838, 5.669], [8.616, 9.657, 4.005], [6.66, 1.386, 10.115], [5.223, 2.876, 3.415], [6.504, 7.495, 3.421], [1.472, 1.657, 10.0], [0.795, 9.201, 9.646], [3.573, 0.748, 2.772], [4.234, 5.726, 4.566], [8.448, 9.604, 1.234], [9.111, 2.471, 0.358], [4.529, 6.364, 2.003], [1.193, 5.102, 4.674], [7.505, 8.77, 6.155], [3.725, 0.34, 10.045], [2.13, 6.54, 9.963], [7.409, 3.741, 8.518]], "O": [[5.307, 4.046, 7.009], [1.943, 0.492, 7.436], [9.038, 6.425, 2.738], [9.837, 7.167, 0.098], [2.971, 3.205, 6.392], [0.259, 9.209, 6.08], [2.199, 7.714, 5.481], [6.731, 5.898, 5.564], [9.768, 2.049, 8.185], [3.394, 5.586, 6.988], [7.187, 6.967, 0.682], [3.043, 0.343, 5.348], [4.027, 2.481, 8.93], [4.925, 7.522, 10.024], [9.661, 4.221, 6.707], [2.592, 3.103, 3.784], [0.258, 8.614, 2.267], [6.815, 4.062, 0.645], [3.491, 2.919, 1.239], [9.0, 6.62, 5.43], [10.191, 1.039, 2.416], [6.17, 1.494, 7.487], [10.054, 4.708, 9.489], [6.759, 5.027, 3.192], [8.624, 9.316, 8.571], [5.627, 9.521, 1.588], [3.166, 8.467, 7.689], [8.62, 0.642, 6.469], [5.784, 0.268, 4.498], [0.55, 2.117, 5.446], [5.711, 6.873, 7.598], [8.162, 6.378, 8.203], [4.103, 8.692, 3.977], [5.755, 9.622, 8.338], [1.917, 4.105, 8.712], [4.536, 5.034, 9.473], [1.462, 6.375, 2.204], [2.814, 8.436, 1.629]], "Si": [[4.133, 10.27, 4.147], [9.23, 2.369, 2.089], [9.52, 9.824, 2.585], [9.047, 9.565, 5.642], [6.616, 3.033, 7.062], [3.758, 2.422, 2.793], [7.521, 2.828, 10.011], [1.177, 5.553, 9.064], [3.098, 1.988, 10.241], [5.443, 6.046, 3.393]], "Zr": [[2.815, 7.183, 3.49], [6.418, 5.734, 9.504], [9.58, 0.37, 9.821]]}}, "structure_relaxed_by_dft": {"cubic_cell_side_angstrom": 10.281, "positions_angstrom": {"Al": [[8.888, 4.762, 8.158], [0.073, 5.699, 6.014], [2.128, 1.714, 6.208], [0.828, 3.258, 4.116], [0.387, 2.972, 9.427], [9.9, 7.953, 8.791], [6.633, 1.972, 4.293], [4.784, 8.21, 8.401], [7.269, 10.097, 7.471], [6.983, 0.445, 1.368], [8.74, 7.596, 1.372], [3.649, 4.01, 8.016], [9.267, 2.357, 6.448], [2.097, 0.032, 9.13], [1.25, 7.813, 0.841], [5.243, 0.981, 8.998], [7.524, 7.019, 6.64], [5.809, 7.737, 1.535], [3.749, 6.222, 0.332], [2.936, 4.465, 5.083], [6.857, 9.024, 4.372], [3.843, 9.84, 1.411], [2.367, 6.985, 7.106], [0.205, 5.446, 2.945], [7.842, 6.243, 4.065], [6.502, 3.532, 2.313], [5.113, 5.699, 6.26], [2.029, 9.356, 6.267]], "N": [[7.582, 1.971, 2.591], [0.642, 6.543, 7.684], [9.968, 3.695, 2.813], [7.532, 2.842, 5.668], [8.61, 9.649, 3.991], [6.668, 1.379, 10.107], [5.22, 2.88, 3.415], [6.502, 7.488, 3.419], [1.462, 1.638, 10.0], [0.794, 9.186, 9.633], [3.565, 0.751, 2.767], [4.23, 5.721, 4.568], [8.468, 9.6, 1.228], [9.118, 2.462, 0.362], [4.532, 6.361, 2.009], [1.185, 5.096, 4.672], [7.496, 8.77, 6.145], [3.73, 0.34, 10.039], [2.132, 6.534, 9.964], [7.406, 3.74, 8.519]], "O": [[5.306, 4.05, 7.013], [1.946, 0.493, 7.44], [9.039, 6.437, 2.744], [9.84, 7.156, 0.109], [2.972, 3.205, 6.392], [0.258, 9.216, 6.065], [2.207, 7.718, 5.479], [6.722, 5.893, 5.561], [9.753, 2.051, 8.189], [3.384, 5.585, 6.991], [7.186, 6.96, 0.675], [3.04, 0.351, 5.346], [4.026, 2.48, 8.922], [4.926, 7.517, 10.025], [9.655, 4.218, 6.709], [2.589, 3.111, 3.775], [0.296, 8.631, 2.278], [6.82, 4.06, 0.648], [3.489, 2.92, 1.227], [8.991, 6.62, 5.436], [10.194, 1.052, 2.443], [6.169, 1.499, 7.483], [10.047, 4.701, 9.495], [6.767, 5.024, 3.191], [8.624, 9.311, 8.568], [5.636, 9.52, 1.587], [3.158, 8.471, 7.694], [8.616, 0.641, 6.464], [5.778, 0.277, 4.494], [0.546, 2.116, 5.444], [5.7, 6.887, 7.582], [8.159, 6.385, 8.203], [4.109, 8.694, 3.982], [5.751, 9.622, 8.333], [1.912, 4.095, 8.721], [4.536, 5.033, 9.463], [1.461, 6.38, 2.202], [2.831, 8.43, 1.619]], "Si": [[4.127, 10.275, 4.143], [9.229, 2.376, 2.092], [9.534, 9.825, 2.585], [9.037, 9.564, 5.628], [6.617, 3.038, 7.058], [3.756, 2.426, 2.788], [7.525, 2.822, 10.011], [1.174, 5.548, 9.071], [3.087, 1.983, 10.228], [5.442, 6.037, 3.4]], "Zr": [[2.823, 7.188, 3.479], [6.416, 5.729, 9.5], [9.596, 0.374, 9.801]]}}, "run_times": ["melt and quench on the learned potential PET-MAD-S 1.6 (with VASP's single points, to correct its pressure), 6 runs (99 to 104 atoms): 5,188 to 6,722 s each on 4 vCPUs (AMD EPYC, Intel Xeon).", "r²SCAN+rVV10 relaxation in VASP, 6 runs (99 to 104 atoms): 170 to 844 s each on 16 vCPUs (AMD EPYC, Intel Xeon).", "r²SCAN response to a field in VASP, 4 runs (99 to 104 atoms): 541 to 1,288 s each on 16 vCPUs (AMD EPYC, Intel Xeon).", "r²SCAN+rVV10 force constants in VASP, 4 runs (99 to 104 atoms): 352 to 618 s each on 16 vCPUs (AMD EPYC, Intel Xeon).", "r²SCAN+rVV10 elastic constants in VASP, 6 runs (99 to 104 atoms): 654 to 992 s each on 16 vCPUs (AMD EPYC).", "HSE06 levels in VASP, 4 runs (99 to 104 atoms): 143 to 194 s each on 16 vCPUs (AMD EPYC).", "r²SCAN optical spectrum in VASP, 4 runs (99 to 104 atoms): 366 to 804 s each on 16 vCPUs (AMD EPYC, Intel Xeon)."]}